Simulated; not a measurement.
{"formula": "Tl2YPaSe4", "space_group": "P2/m", "property": "relaxed structure and formation energy", "method": {"name": "r²SCAN+rVV10", "program": "dft", "known_error": "On compounds of Pa to Cm in our tests, with or without rVV10, it missed over 50 measured formation enthalpies by 0.07 to 0.08 eV per atom and 147 volumes by 2.2% on average. Its competing phases and elements may have used any of our builds. Put on one zero, their energies agreed within 0.13 meV per atom in nine of ten, but about one magnetic run in fifty ended in another state."}, "notes": ["The values with spin–orbit coupling rest on a further run, with no atom moved and the spins started along c. All the others leave it out. With Pa to Cm we haven't tested the coupling's effect on the formation energy against measurement, and it can differ much between functionals and between programs.", "The hull is built from a list of measured and predicted phases of these elements, in the same method. Most of those were relaxed by a learned potential and then loosely by DFT, which in a few left the potential's cell as it was.", "In our tests the cohesive energies of 22 transition metals missed by 0.4 eV per atom on average, and a compound carries its elements' errors in proportion.", "In our tests the cohesive energies of Th to Cm missed by up to 1 eV per atom.", "Without spin–orbit coupling, which lowers free atoms of Tl, Pb, Bi and Po, the cohesive energy is too high.", "A label such as Tl1 counts that element's sites, in the structure's order.", "Our list of phases has no other structure of this formula, so none was compared.", "Few compounds of Pa have been made, so a missing competing phase is likelier than usual.", "A partly filled 5f shell has several states in r²SCAN, and a calculation can end in one that is up to 0.1 eV per atom above the lowest, with another gap and another ranking of the magnetic orders.", "The moments on protactinium are the spins alone, without the orbital moment, which opposes the spin and is usually as large or larger. The real moments on protactinium, and their order, may be quite different, or they may vanish.", "Protactinium has no stable isotope, so this crystal is radioactive.", "r²SCAN+rVV10 can give a metal moments that are too large, or that the real one lacks, and can choose the wrong order."], "caution": "Some of these results are doubtful; see the notes after them.", "values": {"formation_energy_eV_per_atom": -1.346, "energy_above_hull_meV_per_atom": 72, "cohesive_energy_eV_per_atom": 4.69, "band_gap_eV": 0.0, "states_at_fermi_level_per_eV_per_atom": 0.23, "unenhanced_sommerfeld_coefficient_mJ_per_K2_per_mol_of_atoms": 0.55, "density_g_per_cm3": 7.5, "volume_Å3_per_atom": 28.9, "magnetic_order": "antiferromagnetic", "kind_of_order_is_decided_in_this_method": false, "net_moment_μB_per_formula_unit": 0.0, "formation_energy_with_spin_orbit_eV_per_atom": -1.307, "band_gap_with_spin_orbit_eV": 0.0, "states_at_fermi_level_with_spin_orbit_per_eV_per_atom": 0.36, "dimensions_of_bonding": 3, "is_polar": false, "nearest_neighbours_Å": {"Y–Se": 2.87, "Pa–Se": 2.9, "Tl–Se": 3.27}, "neighbours": {"Tl1": "6 Se (4 at 3.27 and 2 at 3.29 Å) [TlSe₆ octahedron, angles 77 to 103°]", "Tl2": "6 Se (2 at 3.30 and 4 at 3.32 Å) [TlSe₆ octahedron, angles 76 to 104°]", "Y": "6 Se (4 at 2.87 and 2 at 2.88 Å) [YSe₆ octahedron]", "Pa": "6 Se (2 at 2.90 and 4 at 2.92 Å) [PaSe₆ octahedron]", "Se1": "2 Y at 2.87 Å, 1 Pa at 2.90 Å and 3 Tl (1 at 3.29 and 2 at 3.32 Å)", "Se2": "1 Y at 2.88 Å, 2 Pa at 2.92 Å and 3 Tl (2 at 3.27 and 1 at 3.30 Å)"}, "lowest_mixture_of_other_formulas": [{"formula": "TlYSe2", "space_group": "R-3m", "share_of_atoms": 0.5, "formation_energy_eV_per_atom": -1.608, "structure_is_from": "the Materials Project"}, {"formula": "PaSe2", "space_group": "Pnma", "share_of_atoms": 0.375, "formation_energy_eV_per_atom": -1.637, "structure_is_by_analogy": true}, {"formula": "Tl", "share_of_atoms": 0.125}], "energy_above_that_mixture_meV_per_atom": 72}, "structure": {"cell": {"a": 7.244, "b": 4.079, "c": 8.151, "beta": 106.27}, "sites": [["Tl", "1a", 0, 0, 0], ["Tl", "1e", 0.5, 0.5, 0], ["Y", "1f", 0, 0.5, 0.5], ["Pa", "1g", 0.5, 0, 0.5], ["Se", "2m", 0.2332, 0, 0.7064], ["Se", "2n", 0.2577, 0.5, 0.2874]], "relaxed_in": "r²SCAN+rVV10", "before_relaxation": {"source": "a calculated one from the Alexandria database", "space_group": "P2/m", "cell": {"a": 7.229, "b": 4.132, "c": 8.274, "beta": 106.36}, "sites": [["Tl", "1a", 0, 0, 0], ["Tl", "1e", 0.5, 0.5, 0], ["Y", "1f", 0, 0.5, 0.5], ["Pa", "1g", 0.5, 0, 0.5], ["Se", "2m", 0.2351, 0, 0.7045], ["Se", "2n", 0.2648, 0.5, 0.2923]]}}, "notes_on_the_results": {"notes": ["DFT reaches this structure both by itself and after a learned potential has taken the relaxation's first steps. No distortion of lower symmetry was looked for, except any that an order of spins or orbitals brings, so the crystal may be unstable against one.", "The states at the Fermi level are averaged over about 0.1 eV. Its bands overlap so little that this average may be what gives it most of them, so they and the Sommerfeld coefficient are only rough.", "Through its 6 Se, Tl1 shares edges with 6 Tl, 4 Y and 2 Pa, and corners with 6 Pa. Through its 6 Se, Tl2 shares edges with 6 Tl, 2 Y and 4 Pa, and corners with 6 Y. Through its 6 Se, Y shares edges with 6 Tl, 2 Y and 4 Pa, and corners with 6 Tl. Through its 6 Se, Pa shares edges with 6 Tl, 4 Y and 2 Pa, and corners with 6 Tl.", "The formation energy is relative to hcp Tl, hcp Y (ferromagnetic in r²SCAN+rVV10, unlike the real metal; the moments lower that metal by about 40 meV per Y atom), tetragonal Pa and trigonal Se.", "The magnetic order is undecided, since the lowest states are too close to rank with confidence.", "Any gap is under 0.05 eV, as the valence and conduction bands touch or nearly do. r²SCAN puts the filled 5f levels of protactinium too high and the empty ones too low, which can close a gap.", "With spin–orbit coupling it has no gap, as the valence and conduction bands overlap by at least 0.05 eV. Without it there is none, as they overlap by at least 0.02 eV. The two overlaps come from different k-points, so a change in them needn't all be the coupling's."]}, "run_times": {"relaxation_and_ground_state": ["The learned potential PET-MAD, first guess at the structure, which DFT may not use (8 atoms): 12 s on 4 vCPUs (Intel Xeon).", "r²SCAN+rVV10 single point, 3 runs (8 atoms): from 19 s (48 k-points, spin-polarised) to 27 s (36 k-points, spin-polarised) on 4 vCPUs (Intel Xeon), summing to 66 s.", "r²SCAN+rVV10 single point, 16 runs (spin-polarised, light settings): from 10 s (8 atoms, 210 k-points) to 98 s (32 atoms, 60 k-points) on 16 vCPUs, summing to 8.2 min.", "r²SCAN+rVV10 relaxation, 6 runs (spin-polarised): from 12 s (8 atoms, 72 k-points, 4 steps) to 78 s (8 atoms, 384 k-points, 4 steps) on 16 vCPUs (Intel Xeon), summing to 5.1 min.", "r²SCAN+rVV10 single point with band energies, 3 runs (16 atoms, 180 k-points, spin-polarised): from 50 s (bands at 11 k-points) to 91 s (bands at 164 k-points) on 16 vCPUs (Intel Xeon), summing to 3.8 min.", "r²SCAN+rVV10 single point with density of states (16 atoms, 40 k-points, 320-point k-mesh for the density of states, spin-polarised): 2.9 min on 16 vCPUs (Intel Xeon).", "r²SCAN+rVV10+SOC single point with density of states (16 atoms, 40 k-points, 320-point k-mesh for the density of states): 1.8 min on 16 vCPUs (Intel Xeon).", "r²SCAN+rVV10+SOC single point with band energies (16 atoms, 40 k-points, bands at 13 k-points): 57 s on 16 vCPUs (Intel Xeon).", "Together these used 6.1 vCPU-hours."]}}